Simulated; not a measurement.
{"step": "SiH2I2* → SiH2I* + I*", "covered_by": "CO*, 12 in the cell, or 9.7 a nm²", "face": "tetragonal MoSi₂(112)", "about": "Part of a network of reactions for the thermal atomic layer deposition of MoSi2 on itself. The slab was cut from the crystal at rev-vdW-DF2's lattice (a = 3.215, c = 7.867 Å), and is 8.3 Å thick, with its lowest 57% of atoms held and Si outermost. In rev-vdW-DF2 it had the lowest surface energy of 19 endings of 9 low-index faces that aren't polar, each in its smallest cell, at chemical potentials midway between those of the film's equilibria with its two neighbouring solids. In rev-vdW-DF2's tests of this slab with Cl, CO and an adatom, a finer k-mesh than the energies' moved an energy of adsorption by up to 0.02 eV (1.8%), a wider cell (where the site was the same) by 0.03 eV (2.3%), and more held layers by 0.09 eV (7.4%), where the percentages are of those energies' mean size. Its outer atoms shift off their symmetric places, in patterns that lie within 0.02 eV a cell of one another. The film is taken to be this form of the crystal, though it may grow in another, or be amorphous.", "method": "Plane-wave PAW DFT in our DFT code. rev-vdW-DF2 made the structures and vibrations, from starts that learned potentials proposed, and r²SCAN+rVV10, optB88-vdW and RPBE are single points on those structures. optB88-vdW is close kin to rev-vdW-DF2, so their agreement shows little. RPBE has no dispersion, so it binds large fragments too weakly, to the slab and to each other. A star marks what is adsorbed. Energies are electronic, with no zero-point energy unless they say so. PET-MAD ran with D3 dispersion. The slab is Mo24Si60, with its lowest 48 atoms held, in a cell of 1.24 nm² by 27.5 Å, with a dipole correction. Its k-mesh is 2×2 shifted for structures and 3×3 for energies, which are extrapolated from a Gaussian smearing of 0.2 eV. Each energy had a search for lower electronic states. rev-vdW-DF2's also tested for a magnet, and the other methods have spin only where it found one. In a bond or a structure the slab's atoms are marked (s) and the layer's (l), and z is from the slab's highest atom under the layer alone. Atoms count as bonded within 1.22 times the sum of their covalent radii plus 0.1 Å, and hollows of different stacking aren't told apart. Wavenumbers are with the slab held still, so by the reduced mass the stretch of a bond to one of its atoms is too low, by up to about half where that atom is much the lighter. The layer is held still too, so the stretch of a heavy atom's bond to one of its light atoms can be several times too low. The layer's copies are spectators, and whatever the equation names is added to them. Every structure has that same count, which stay whole on the slab but are arranged anew, and its energy is taken against the layer alone, as its own search arranged it, which needn't be the lowest way. What is added can squeeze the spectators into the rest of a small cell, which can cost more than on a wide face at this coverage. Only a metal atom that is added, bare or in a complex, may bond to spectators, and not if one of its ligands is their like. Any other bond to one counts as another species, and so as another step. Whether such a layer would form, or last at a process's temperature, isn't tested here. Each reactant and product is at its lowest found, in a cell of its own with the whole layer. But SiH2I2* was sought by landing the free molecule, so a lower form may lie behind a barrier. A path may pass through such a form, and the values still count from the given one.", "the_layer_alone_in_rev-vdW-DF2": {"copies_by_their_bonds": {"C to 2 Si": 5, "C to 1 Mo": 3, "C to 1 Mo and 1 Si": 2, "C to 2 Si; O to 1 Si": 1, "C to 1 Si": 1}, "it_rebuilds_the_face": "It moves atoms of the slab by up to about 1.7 Å."}, "search": "The learned potential PET-MAD began 36 scans and 80 guesses with the bonds half made, tried tops in 128 further arrangements of the spectators, and refined the lowest. DFT tried 1 of its lowest paths, and a lower one may exist. Moves between sites, of the spectators too, are taken to be faster than the step.", "known_errors": ["Against 15 barriers of small molecules on Ru, Rh, Ir and NiAl, derived from measurements (three are those of functionals that match molecular beams, one of them RPBE), the mean absolute error was 0.41 eV (46% of the mean size) in rev-vdW-DF2, 0.50 (55%) in r²SCAN+rVV10, 0.35 (39%) in optB88-vdW and 0.16 (18%) in RPBE. On average rev-vdW-DF2 put the 7 from the gas 0.56 eV (77%) too low, the 5 splittings on the surface 0.29 eV (31%) too low and the 3 recombinations 0.28 eV (22%) too high. In rev-vdW-DF2, 29 differences between them of over 0.2 eV (0.87 on average) were 58% off, and 86% had the right sign. So rev-vdW-DF2 missed our pass mark (0.2 eV and 25%, with differences under 50% off and 85% right in sign). RPBE met it. Trends between faces are barely tested. No measured case had a halogen, a precursor or a large ligand, or was on Mo or a silicide.", "That check is of clean faces. Among spectators only two values were checked, water's binding among O on Ru and CO's barrier to burning among O on Rh (with 0.44 of a layer, against the measured 0.5), and the mean absolute error was 0.18 eV (20% of the mean size) in rev-vdW-DF2, 0.33 (37%) in r²SCAN+rVV10, 0.18 (21%) in optB88-vdW and 0.27 (30%) in RPBE. These are too few for a pass.", "A lower arrangement may exist. A fragment that is no step's reactant has seldom had such a start.", "Of 161 random states and tops on covered faces, a search twice as long from another seed found one lower by over 0.1 eV for 29 (18%), by 1.12 eV at most, and only a higher one for 25. It found one for 1 of the 2 that had none.", "In 14 random cases with no spin in the narrower cells, VASP's r²SCAN+rVV10 gave the saddles' heights over their two ends within 0.008 eV of this program's on average (1.0% of their mean size), and 0.04 eV at worst."], "outcome": "The top is a saddle that was converged on DFT's forces, with a negative curvature along its mode. DFT relaxations from its two sides gave the structures before and after it. Those could stop at 0.05 eV/Å, so either may be a shelf and no true minimum.", "top_above_the_reactants_eV": {"covered": {"r²SCAN+rVV10": 2.27, "optB88-vdW": 2.07, "RPBE": 2.51}, "clean": {"rev-vdW-DF2": 0.18, "r²SCAN+rVV10": 0.22, "optB88-vdW": 0.23, "RPBE": 0.19}}, "top_above_the_free_molecule_eV": {"covered": {"r²SCAN+rVV10": 1.57, "optB88-vdW": 1.22, "RPBE": 2.87, "signs": "agree"}, "clean": {"rev-vdW-DF2": -0.46, "r²SCAN+rVV10": -0.43, "optB88-vdW": -0.48, "RPBE": 0.36}}, "top_above_the_products_eV": {"covered": {"r²SCAN+rVV10": 3.25, "optB88-vdW": 3.07}, "clean": {"rev-vdW-DF2": 1.51, "r²SCAN+rVV10": 1.69, "optB88-vdW": 1.58, "RPBE": 1.55}}, "reaction_energy_eV": {"covered": {"r²SCAN+rVV10": -0.98, "optB88-vdW": -0.99, "RPBE": 0.43, "signs": "differ, but only by RPBE's"}, "clean": {"rev-vdW-DF2": -1.33, "r²SCAN+rVV10": -1.47, "optB88-vdW": -1.35, "RPBE": -1.36}}, "rise_of_the_top_from_the_clean_face_eV": {"r²SCAN+rVV10": 2.0, "optB88-vdW": 1.7, "RPBE": 2.51, "signs": "agree"}, "rates": {"about": "By transition-state theory, at kT/h over the highest in free energy of the top and the two sides, with no tunnelling, diffusion or count of equivalent paths. Where two fragments meet, a constant is per site, and is to be multiplied by both coverages. The adsorbate's atoms vibrate harmonically on a rigid slab, with imaginary modes and those under 50 cm⁻¹ raised to that, which understates the entropy of what is loosely bound. They leave out the layer's own vibrations and the entropy of its arrangements.", "°C": [200, 300, 400], "forward": {"rev-vdW-DF2_zero_point_change_to_the_top_eV": -0.02, "rev-vdW-DF2_prefactor_over_the_top_at_300_°C_per_s": "1.1e+12", "log10_rate_constant_per_s": {"rev-vdW-DF2": [-9.9, -6.1, -3.4], "r²SCAN+rVV10": [-12.0, -7.8, -4.8], "optB88-vdW": [-9.9, -6.0, -3.3], "RPBE": [-14.5, -9.9, -6.6], "range": [4.6, 3.9, 3.3], "range_without_RPBE": [2.1, 1.8, 1.5]}}, "backward": {"rev-vdW-DF2_zero_point_change_to_the_top_eV": -0.02, "rev-vdW-DF2_prefactor_over_the_top_at_300_°C_per_s": "2.5e+12", "log10_rate_constant_per_s": {"rev-vdW-DF2": [-17.3, -12.1, -8.4], "r²SCAN+rVV10": [-22.0, -16.0, -11.7], "optB88-vdW": [-20.0, -14.4, -10.4], "RPBE": [-9.6, -5.7, -3.0], "range": [12.4, 10.3, 8.7], "range_without_RPBE": [4.7, 3.9, 3.3]}}, "from_the_gas": {"about": "Of an ideal gas that is trapped at every collision, and then either leaves or takes this step, on 15 sites a nm². It assumes a free way to where the path begins, which may be a ready hole in the layer, so the real chance may be orders of magnitude lower.", "collisions_per_site_and_s_at_10_Pa": [4800.0, 4400.0, 4000.0], "log10_chance_per_collision_if_the_way_in_is_free": {"rev-vdW-DF2": [-20.5, -17.7, -15.7], "r²SCAN+rVV10": [-22.2, -19.1, -16.9], "optB88-vdW": [-18.5, -16.0, -14.3], "RPBE": [-36.1, -30.6, -26.7], "range": [17.6, 14.6, 12.4], "range_without_RPBE": [3.7, 3.1, 2.6]}}}, "in_rev-vdW-DF2": {"apart": {"SiH2I2*": "I to 1 Si", "I*": "I to 1 Si", "SiH2I*": "Si to 1 Si"}, "along_the_path": {"before": {"eV_against_the_top_on_the_structures_mesh": -0.11, "parting_Si2–I5_Å": 2.54, "bonded": "I to 1 Si"}, "top": {"eV_against_the_top_on_the_structures_mesh": 0.0, "parting_Si2–I5_Å": 2.67, "bonded": "Si to 1 Si; I to 1 Si"}, "after": {"eV_against_the_top_on_the_structures_mesh": -0.7, "parting_Si2–I5_Å": 3.64, "bonded": "Si to 1 Si; I to 1 Si"}}, "at_the_top": {"bonds_to_the_slab_Å": {"Si2–Si(s)": [2.71], "I5–Si(s)": [2.72]}, "own_bonds_Å": {"I1–Si2": 2.54, "Si2–H3": 1.48, "Si2–H4": 1.49, "Si2–I5": 2.67}, "bader_charge_e": 0.13, "bader_charges_e": {"I1": -0.45, "Si2": 2.0, "H3": -0.59, "H4": -0.57, "I5": -0.27}, "work_function_eV": {"the_layer_alone": 6.0, "with_it": 5.82}, "wavenumbers_cm-1": "31i 20 34 60 74 108 156 179 254 450 658 758 796 2127 2211", "to_the_nearest_spectators_Å": ["H4–O(l) 2.70", "Si2–O(l) 2.98", "H3–O(l) 3.23"], "structure_Å": "I1 0.00 0.00 5.08; Si2 -0.10 0.22 2.55; H3 -0.86 -1.00 2.22; H4 -0.58 1.63 2.54; I5 2.49 -0.38 2.47; Si(s) -0.25 0.72 -0.11; Si(s) 3.76 -1.67 0.44; O(l) -1.01 3.40 0.55; O(l) -2.84 0.33 1.39; O(l) -3.89 -2.04 2.67"}}, "notes": ["SiH2I2* is bound differently on the clean face (no bond to the slab), so the two faces' values are of unlike states.", "In RPBE the reactant lies above the free molecule at this structure, so barriers and rates from that state mean little there."], "doubts": ["Some of these results are doubtful; see the notes after them."], "notes_on_the_results": {"doubts": ["SiH2I2*, with the layer, moves an atom of the slab by about 1.72 Å, so it doesn't simply lie on the face as that was cut.", "In rev-vdW-DF2 1 of 6 starts of SiH2I2* didn't stay as they were. The lowest of those bonded to a spectator, or changed or pushed off one, 0.24 eV above the given state.", "I*, with the layer, moves an atom of the slab by about 1.88 Å, so it doesn't simply lie on the face as that was cut.", "In rev-vdW-DF2 2 of 4 starts of I* didn't stay as they were. The lowest of those bonded to a spectator, or changed or pushed off one, 0.80 eV below the given state, which may be short-lived.", "SiH2I*, with the layer, moves an atom of the slab by about 1.73 Å, so it doesn't simply lie on the face as that was cut.", "In rev-vdW-DF2 4 of 5 starts of SiH2I* didn't stay as they were. The lowest of those moved an atom of the surface by 2.6 Å, 0.57 eV below the given state, which may be short-lived.", "The top, with the layer, moves an atom of the slab by about 1.74 Å, so it doesn't simply lie on the face as that was cut."]}, "run_times": ["a search for a fragment's layers with the learned potential PET-MAD (128 atoms): 5,764 s on 16 vCPUs (AMD EPYC).", "anneals by molecular dynamics, and relaxations with a learned potential, and not DFT (108 atoms): 107 s on one shared H100.", "relaxations with a learned potential, and not DFT (108 atoms): 2 s on one shared H100.", "rev-vdW-DF2 relaxation of a slab in our DFT code, 5 runs (108 atoms): 135 to 242 s each on 16 vCPUs (AMD EPYC, Intel Xeon).", "rev-vdW-DF2 single point on a slab in our DFT code, with a search for lower electronic states, 4 runs (108 to 113 atoms): 24 to 604 s each on 16 vCPUs (AMD EPYC, Intel Xeon).", "a search for a fragment's poses with the learned potential PET-MAD (89 atoms): 543 s on 16 vCPUs (AMD EPYC).", "a search for a step's saddles with the learned potential PET-MAD, 2 runs (89 to 113 atoms): 1,370 to 4,370 s each on 16 vCPUs (AMD EPYC, Intel Xeon).", "a search for a fragment's poses among spectators with the learned potential PET-MAD (113 atoms): 764 s on 16 vCPUs (AMD EPYC).", "rev-vdW-DF2 search for a saddle and its ends in our DFT code, with the learned potential PET-MAD choosing the steps (113 atoms): 1,264 s on 16 vCPUs (Intel Xeon).", "r²SCAN+rVV10 single point on a slab in our DFT code, with a search for lower electronic states, 2 runs (108 to 113 atoms): 128 to 169 s each on 16 vCPUs (AMD EPYC).", "optB88-vdW single point on a slab in our DFT code, with a search for lower electronic states, 2 runs (108 to 113 atoms): 52 to 88 s each on 16 vCPUs (AMD EPYC, Intel Xeon).", "RPBE single point on a slab in our DFT code, with a search for lower electronic states, 2 runs (108 to 113 atoms): 45 s each on 16 vCPUs (AMD EPYC).", "rev-vdW-DF2 force constants of an adsorbate by finite differences in our DFT code (113 atoms): 1,236 s on 16 vCPUs (Intel Xeon)."]}